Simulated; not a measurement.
{"series": "Ions by the loss of Cl from M(CF3)Cl, in the gas", "what_changes": "the central atom, M", "about": "These values are gathered from the members' own records, and the series may have further members that aren't given here. A pair of members is compared in the methods that have both. The methods disagree on it if two put it in opposite orders, each by more than any stated margin, and it's otherwise too close to tell if one is within that margin. Signs are counted likewise. A percentage is null where the mean size is within the margin. Agreement between methods doesn't show that they're right.", "quantities": [{"quantity": "the threshold at 0 K of dissociative attachment, with the electron on what is lost, in eV", "methods_and_checks": ["A threshold is the least energy that an electron has to bring for the parts at rest, with no barrier or resonance calculated, and a negative one means that the step gives out energy. Single points in PySCF, in a triple-zeta basis with diffuse functions (quadruple zeta for CCSD(T)), on ωB97X-D3(BJ) structures, with a shared spin–orbit shift and, unless the value is vertical, zero-point energy. A member may never have been made. Each ion has the lowest form that any start reached. Other isomers weren't searched for, and may lie lower. Thresholds of attachment aren't checked against measurements."], "members": [{"member": "e⁻ + Mg(CF3)Cl → Mg(CF3) + Cl⁻", "ωB97M-V": 1.2, "PBE0-D3(BJ)": 1.08, "r²SCAN-D4": 1.1, "B2GP-PLYP-D3(BJ)": 1.15, "CCSD(T)": 1.23}, {"member": "e⁻ + Al(CF3)Cl → Al(CF3) + Cl⁻", "ωB97M-V": -0.31, "PBE0-D3(BJ)": 0.02, "r²SCAN-D4": 0.2, "B2GP-PLYP-D3(BJ)": -0.11, "CCSD(T)": -0.19}, {"member": "e⁻ + Si(CF3)Cl → Si(CF3) + Cl⁻", "ωB97M-V": 1.0, "PBE0-D3(BJ)": 0.92, "r²SCAN-D4": 0.9, "B2GP-PLYP-D3(BJ)": 0.91, "CCSD(T)": 0.92}, {"member": "e⁻ + Se(CF3)Cl → Se(CF3) + Cl⁻", "ωB97M-V": -1.0, "PBE0-D3(BJ)": -0.89, "r²SCAN-D4": -0.94, "B2GP-PLYP-D3(BJ)": -1.0, "CCSD(T)": -0.97}, {"member": "e⁻ + Te(CF3)Cl → Te(CF3) + Cl⁻", "ωB97M-V": -1.04, "PBE0-D3(BJ)": -0.93, "r²SCAN-D4": -0.99, "B2GP-PLYP-D3(BJ)": -1.02, "CCSD(T)": -1.0}], "agreement": {"margin": 0.05, "all methods": {"on_each_member's_sign": {"agree": 4, "disagree": 1}, "on_each_pair's_order": {"agree": 9, "disagree": 0, "too_close_to_tell": 1}}, "PBE0-D3(BJ) against ωB97M-V": {"on_each_member's_sign": {"agree": 4, "disagree": 0, "too_close_to_tell": 1}, "on_each_pair's_order": {"agree": 9, "disagree": 0, "too_close_to_tell": 1}, "mean_difference": 0.07, "mean_absolute_difference_as_percent_of_the_mean_size": 16.5, "mean_absolute_difference_in_changes_between_members_as_percent_of_their_mean_size": 16.8}, "r²SCAN-D4 against ωB97M-V": {"on_each_member's_sign": {"agree": 4, "disagree": 1}, "on_each_pair's_order": {"agree": 9, "disagree": 0, "too_close_to_tell": 1}, "mean_difference": 0.084, "mean_absolute_difference_as_percent_of_the_mean_size": 18.0, "mean_absolute_difference_in_changes_between_members_as_percent_of_their_mean_size": 21.3}, "B2GP-PLYP-D3(BJ) against ωB97M-V": {"on_each_member's_sign": {"agree": 5, "disagree": 0}, "on_each_pair's_order": {"agree": 9, "disagree": 0, "too_close_to_tell": 1}, "mean_difference": 0.016, "mean_absolute_difference_as_percent_of_the_mean_size": 7.9, "mean_absolute_difference_in_changes_between_members_as_percent_of_their_mean_size": 10.0}, "CCSD(T) against ωB97M-V": {"on_each_member's_sign": {"agree": 5, "disagree": 0}, "on_each_pair's_order": {"agree": 9, "disagree": 0, "too_close_to_tell": 1}, "mean_difference": 0.028, "mean_absolute_difference_as_percent_of_the_mean_size": 6.6, "mean_absolute_difference_in_changes_between_members_as_percent_of_their_mean_size": 6.3}}}, {"quantity": "the threshold at 0 K of dissociative ionisation, in eV", "methods_and_checks": ["A threshold is the least energy that an electron has to bring for the parts at rest, with no barrier or resonance calculated, and a negative one means that the step gives out energy. Single points in PySCF, in a triple-zeta basis with diffuse functions (quadruple zeta for CCSD(T)), on ωB97X-D3(BJ) structures, with a shared spin–orbit shift and, unless the value is vertical, zero-point energy. A member may never have been made. Each ion has the lowest form that any start reached. Other isomers weren't searched for, and may lie lower. The check that follows covers only the members that are marked as within it. On 16 measured thresholds of dissociative ionisation (of halomethanes, three hydrides and three carbonyls), ωB97M-V is off by a mean of 0.25 eV (2.1%), which passes the limit of 3% that was set beforehand, as do its trends."], "members": [{"member": "e⁻ + Mg(CF3)Cl → Mg(CF3)⁺ + Cl + 2 e⁻", "ωB97M-V": 12.25, "PBE0-D3(BJ)": 12.16, "r²SCAN-D4": 12.23, "B2GP-PLYP-D3(BJ)": 12.22, "CCSD(T)": 12.3}, {"member": "e⁻ + Al(CF3)Cl → Al(CF3)⁺ + Cl + 2 e⁻", "ωB97M-V": 11.89, "PBE0-D3(BJ)": 12.02, "r²SCAN-D4": 12.18, "B2GP-PLYP-D3(BJ)": 12.03, "CCSD(T)": 12.14}, {"member": "e⁻ + Si(CF3)Cl → Si(CF3)⁺ (rearranged) + Cl + 2 e⁻", "note": "Si(CF3)⁺ has 1 stretched or broken C–F bond (2.72 Å) and 1 new Si–F contact at a bonding distance (1.57 Å). So this value isn't comparable with an intact ion's.", "ωB97M-V": 10.95, "PBE0-D3(BJ)": 11.22, "r²SCAN-D4": 11.22, "B2GP-PLYP-D3(BJ)": 10.96, "CCSD(T)": 11.03}, {"member": "e⁻ + Se(CF3)Cl → Se(CF3)⁺ + Cl + 2 e⁻", "ωB97M-V": 12.54, "PBE0-D3(BJ)": 12.51, "r²SCAN-D4": 12.51, "B2GP-PLYP-D3(BJ)": 12.43, "CCSD(T)": 12.5}, {"member": "e⁻ + Te(CF3)Cl → Te(CF3)⁺ + Cl + 2 e⁻", "ωB97M-V": 11.82, "PBE0-D3(BJ)": 11.77, "r²SCAN-D4": 11.74, "B2GP-PLYP-D3(BJ)": 11.69, "CCSD(T)": 11.75}], "agreement": {"margin": 0.05, "all methods": {"on_each_member's_sign": {"agree": 5, "disagree": 0}, "on_each_pair's_order": {"agree": 9, "disagree": 0, "too_close_to_tell": 1}}, "PBE0-D3(BJ) against ωB97M-V": {"on_each_member's_sign": {"agree": 5, "disagree": 0}, "on_each_pair's_order": {"agree": 10, "disagree": 0}, "mean_difference": 0.046, "mean_absolute_difference_as_percent_of_the_mean_size": 1.0, "mean_absolute_difference_in_changes_between_members_as_percent_of_their_mean_size": 24.9}, "r²SCAN-D4 against ωB97M-V": {"on_each_member's_sign": {"agree": 5, "disagree": 0}, "on_each_pair's_order": {"agree": 9, "disagree": 0, "too_close_to_tell": 1}, "mean_difference": 0.086, "mean_absolute_difference_as_percent_of_the_mean_size": 1.2, "mean_absolute_difference_in_changes_between_members_as_percent_of_their_mean_size": 28.8}, "B2GP-PLYP-D3(BJ) against ωB97M-V": {"on_each_member's_sign": {"agree": 5, "disagree": 0}, "on_each_pair's_order": {"agree": 10, "disagree": 0}, "mean_difference": -0.024, "mean_absolute_difference_as_percent_of_the_mean_size": 0.7, "mean_absolute_difference_in_changes_between_members_as_percent_of_their_mean_size": 18.3}, "CCSD(T) against ωB97M-V": {"on_each_member's_sign": {"agree": 5, "disagree": 0}, "on_each_pair's_order": {"agree": 10, "disagree": 0}, "mean_difference": 0.054, "mean_absolute_difference_as_percent_of_the_mean_size": 0.8, "mean_absolute_difference_in_changes_between_members_as_percent_of_their_mean_size": 21.1}}}, {"quantity": "the threshold at 0 K of dissociative attachment, with the electron on what remains, in eV", "methods_and_checks": ["A threshold is the least energy that an electron has to bring for the parts at rest, with no barrier or resonance calculated, and a negative one means that the step gives out energy. Single points in PySCF, in a triple-zeta basis with diffuse functions (quadruple zeta for CCSD(T)), on ωB97X-D3(BJ) structures, with a shared spin–orbit shift and, unless the value is vertical, zero-point energy. A member may never have been made. Each ion has the lowest form that any start reached. Other isomers weren't searched for, and may lie lower. Thresholds of attachment aren't checked against measurements."], "members": [{"member": "e⁻ + Mg(CF3)Cl → Mg(CF3)⁻ + Cl", "ωB97M-V": 3.18, "PBE0-D3(BJ)": 3.12, "r²SCAN-D4": 3.27, "B2GP-PLYP-D3(BJ)": 3.16, "CCSD(T)": 3.1}, {"member": "e⁻ + Al(CF3)Cl → Al(CF3)⁻ + Cl", "ωB97M-V": 2.76, "PBE0-D3(BJ)": 2.77, "r²SCAN-D4": 2.89, "B2GP-PLYP-D3(BJ)": 2.79, "CCSD(T)": 2.65}, {"member": "e⁻ + Si(CF3)Cl → Si(CF3)⁻ + Cl", "ωB97M-V": 2.82, "PBE0-D3(BJ)": 2.49, "r²SCAN-D4": 2.41, "B2GP-PLYP-D3(BJ)": 2.6, "CCSD(T)": 2.55}, {"member": "e⁻ + Se(CF3)Cl → Se(CF3)⁻ + Cl", "ωB97M-V": -0.32, "PBE0-D3(BJ)": -0.22, "r²SCAN-D4": -0.26, "B2GP-PLYP-D3(BJ)": -0.39, "CCSD(T)": -0.4}, {"member": "e⁻ + Te(CF3)Cl → Te(CF3)⁻ + Cl", "ωB97M-V": -0.06, "PBE0-D3(BJ)": 0.04, "r²SCAN-D4": 0.03, "B2GP-PLYP-D3(BJ)": -0.09, "CCSD(T)": -0.11}], "agreement": {"margin": 0.05, "all methods": {"on_each_member's_sign": {"agree": 4, "disagree": 0, "too_close_to_tell": 1}, "on_each_pair's_order": {"agree": 9, "disagree": 1}}, "PBE0-D3(BJ) against ωB97M-V": {"on_each_member's_sign": {"agree": 4, "disagree": 0, "too_close_to_tell": 1}, "on_each_pair's_order": {"agree": 9, "disagree": 1}, "mean_difference": -0.036, "mean_absolute_difference_as_percent_of_the_mean_size": 6.6, "mean_absolute_difference_in_changes_between_members_as_percent_of_their_mean_size": 10.3}, "r²SCAN-D4 against ωB97M-V": {"on_each_member's_sign": {"agree": 4, "disagree": 0, "too_close_to_tell": 1}, "on_each_pair's_order": {"agree": 9, "disagree": 1}, "mean_difference": -0.008, "mean_absolute_difference_as_percent_of_the_mean_size": 8.5, "mean_absolute_difference_in_changes_between_members_as_percent_of_their_mean_size": 11.2}, "B2GP-PLYP-D3(BJ) against ωB97M-V": {"on_each_member's_sign": {"agree": 5, "disagree": 0}, "on_each_pair's_order": {"agree": 9, "disagree": 1}, "mean_difference": -0.062, "mean_absolute_difference_as_percent_of_the_mean_size": 4.0, "mean_absolute_difference_in_changes_between_members_as_percent_of_their_mean_size": 5.6}, "CCSD(T) against ωB97M-V": {"on_each_member's_sign": {"agree": 5, "disagree": 0}, "on_each_pair's_order": {"agree": 9, "disagree": 1}, "mean_difference": -0.118, "mean_absolute_difference_as_percent_of_the_mean_size": 6.5, "mean_absolute_difference_in_changes_between_members_as_percent_of_their_mean_size": 4.8}}}]}